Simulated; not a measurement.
{"reaction": "Al(tBu)3 + H2O → Al(tBu)2(OH) + isobutane", "what": "Exchange of tBu in tris(tert-butyl)aluminium with H2O, in the gas", "ligands": {"tBu": "tert-butyl", "OH": "hydroxo"}, "about": "Each species is calculated as one uncharged molecule in vacuum, in its lowest form found, whatever its form in a real solid, liquid or vapour. Molecules are chosen to fill series, and some have never been made.", "series": ["Exchange of X in AlX3 with H2O, in the gas", "Exchange of tBu in Al(tBu)3 with a co-reactant, in the gas"], "method": {"program": "The DFT code, in Gaussian basis sets, with all electrons and scalar relativity (X2C).", "structures": "Shapes, conformers and spins were searched with the learned potential OrbMol-v2. The lowest few of each spin were then relaxed in PBE0-D3(BJ), which also gave the harmonic vibrations. That used x2c-TZVPPall on C and H, and the energies' basis on other atoms.", "energies": "Single points on those structures, each with a search for lower electronic states, in x2c-TZVPPall (quadruple zeta from K on) with added diffuse functions, and with no counterpoise correction. Open shells are unrestricted, and so is a singlet where that lowers it. Each species has the spin that is lowest in ωB97M-V, which is the main method. ωB97M(2) is a double hybrid.", "CCSD(T)": "On restricted Hartree–Fock orbitals, in x2c-TZVPPall, plus MP2's change on going to x2c-QZVPPall with added diffuse functions. Hf to Hg instead have cc-pwCVTZ-PP and cc-pwCVQZ-PP, with core potentials. The valence is correlated, with any shells just under it, and the rest is frozen. It isn't extrapolated to a complete basis.", "thermal_terms": "An ideal gas at 1 bar, of rigid rotors with PBE0-D3(BJ)'s unscaled harmonic vibrations. The entropy of modes under about 100 cm⁻¹ is damped by Grimme's formula. Only one conformer counts, so entropies and free energies of floppy molecules are rough. All the methods share these terms, and the spin–orbit shift.", "charges_and_bond_orders": "Intrinsic charges and spin populations come from the DFT code's own form of intrinsic atomic orbitals, and bond orders are Wiberg–Mayer indices in similar orbitals.", "spin_orbit_coupling": "Only degenerate radicals' first-order lowering is counted, from their PBE0 orbitals, or for a free atom from the DFT code's built-in PBE atom."}, "check_against_measurements": "This reaction counts as unchecked, as the check had too few cases like it. On 30 measured exchange enthalpies (nearly all the mean, per ligand, of replacing all of a centre's halides, methyls or hydrides with HF or water), ωB97M-V is off by a mean of 5 kJ/mol (11%), and passes the marks that were set beforehand.", "check_of_the_search": "Of 139 random reactions that were searched again, with 2.5 times the effort and other random starts, 0 of 263 species and 2 of 32 saddles came out over 4 kJ/mol lower. The largest fall in a barrier was 41 kJ/mol (13%). The reaction enthalpies moved by a mean of 0.1 kJ/mol (0.04%). That leaves out 1 whose repeat hadn't ended.", "products_less_reactants": {"enthalpy_at_298_K_kJ_per_mol": {"ωB97M-V": -170.6, "PBE0-D3(BJ)": -165.1, "r²SCAN-D4": -178.8, "ωB97M(2)": -172.7, "CCSD(T)": -172.0}, "agreement": "The 5 values agree on its sign. They span 14 kJ/mol, or 8% of ωB97M-V's.", "its_parts_kJ_per_mol": {"ωB97M-V electronic energy": -173.5, "spin–orbit shift": 0.0, "PBE0-D3(BJ) zero-point energy": 6.7, "heating to 298 K": -3.8}, "PBE0-D3(BJ)_entropy_at_298_K_J_per_mol_K": 40, "ωB97M-V_Gibbs_energy_at_1_bar_kJ_per_mol": {"298 K": -183, "500 K": -191, "700 K": -198}, "D3(BJ)_dispersion's_part_of_PBE0's_value_kJ_per_mol": 19.1}, "barrier": {"path": "One step, in the reactant's spin, in which one molecule of the co-reactant binds to the centre, and passes a hydrogen to the leaving ligand's donor atom. No other mechanism was searched, and one may be faster. Any complex of the two reactants isn't calculated here. Where a Lewis acid meets a base such as NH3 or H2O, the barrier from their complex can be higher by 100 kJ/mol or more.", "search": "It's the lowest found in 32 tries with the learned potential OrbMol-v2, refined in PBE0-D3(BJ). Only the potential's own saddle, which lies close by, was followed downhill to both sides.", "check_against_measurements": "This kind of step is unchecked, as the check had no such case. A check on 9 measured activation energies (of β-hydride elimination from alkyls of B, Al and Ga, and of the decay of SiH4, Si2H6 and GeH4) missed its marks, as only 5 gave a saddle in PBE0. With ωB97M-V added for such saddles, 9 of the same cases give one, and ωB97M-V is off by a mean of 10 kJ/mol (6.3%), and most on Si2H6, whose saddle lies under its products. Its changes between like molecules are 83% off, and too few are clear for a verdict.", "notes": ["The saddle lies below the separate reactants, which first bind to each other."], "from_the_separate_reactants_to_the_saddle_without_tunnelling": {"enthalpy_at_298_K_kJ_per_mol": {"ωB97M-V": -20.4, "PBE0-D3(BJ)": -26.1, "r²SCAN-D4": -38.1, "ωB97M(2)": -15.1, "CCSD(T)": -15.7}, "agreement": "The 5 values agree on its sign. They span 23 kJ/mol, or 112% of ωB97M-V's.", "its_parts_kJ_per_mol": {"ωB97M-V electronic energy": -15.6, "spin–orbit shift": 0.0, "PBE0-D3(BJ) zero-point energy": 1.7, "heating to 298 K": -6.5}, "PBE0-D3(BJ)_entropy_at_298_K_J_per_mol_K": -161, "ωB97M-V_Gibbs_energy_at_1_bar_kJ_per_mol": {"298 K": 28, "500 K": 59, "700 K": 91}, "D3(BJ)_dispersion's_part_of_PBE0's_value_kJ_per_mol": -14.8}, "saddle_in_PBE0-D3(BJ)": {"imaginary_wavenumber_cm⁻¹": 1138, "breaking": [{"bond": "O–H", "length_Å": 1.17, "order": 0.46}, {"bond": "Al–C", "length_Å": 2.204, "order": 0.4}], "forming": [{"bond": "C–H", "length_Å": 1.512, "order": 0.28}, {"bond": "Al–O", "length_Å": 1.906, "order": 0.41}], "moving_hydrogen's_intrinsic_charge_e": 0.33, "centre's_intrinsic_charge_e": 1.07, "atoms_Å": "Al 0.000 0.000 0.000; C -2.846 1.153 1.254; C -1.363 0.861 1.502; C -1.196 0.341 2.927; C -0.605 2.194 1.386; H -3.467 0.261 1.375; H -3.209 1.900 1.972; H -3.023 1.541 0.250; H -0.147 0.213 3.200; H -1.634 1.047 3.645; H -1.696 -0.621 3.078; H -0.961 2.883 2.165; H -0.768 2.685 0.426; H 0.475 2.095 1.536; C 1.015 1.952 -1.951; C -0.052 0.872 -1.790; C -1.419 1.470 -2.117; C 0.216 -0.241 -2.810; H 2.023 1.571 -1.763; H 1.009 2.350 -2.976; H 0.853 2.798 -1.278; H -2.222 0.735 -2.019; H -1.667 2.323 -1.481; H -1.434 1.831 -3.154; H 0.149 0.160 -3.831; H 1.212 -0.677 -2.702; H -0.515 -1.051 -2.734; C 1.374 -1.953 1.688; C 1.682 -0.750 0.795; C 2.478 0.272 1.605; C 2.578 -1.244 -0.344; H 0.897 -2.766 1.129; H 0.730 -1.702 2.533; H 2.302 -2.370 2.102; H 2.738 1.154 1.013; H 3.421 -0.170 1.954; H 1.940 0.616 2.491; H 3.493 -1.695 0.064; H 2.888 -0.434 -1.009; H 2.091 -2.007 -0.957; O -1.358 -1.337 0.028; H -1.526 -0.459 0.782; H -1.167 -2.154 0.495"}}, "rates": {"method": "Transition-state theory for this one path, with no tunnelling or recrossing, for a free precursor molecule in 100 Pa of the co-reactant. It's capped where the step or its reverse would outrun the collisions of hard spheres 5 Å across. Where the two bind by over about 90 kJ/mol, most of the precursor can be held as their complex, and reacts more slowly than this. It's the forward rate alone, in the high-pressure limit, so a small molecule at a reactor's pressure can be far slower, and a surface far faster. The rates aren't checked against measurements, and an error of 10 kJ/mol changes one 8-fold at 300 °C. The methods share their entropies, whose error can be tenfold too, and isn't in the spread.", "200 °C": {"log10_of_the_rate_per_s": {"ωB97M-V": 3.9, "PBE0-D3(BJ)": 4.5, "r²SCAN-D4": 5.8, "ωB97M(2)": 3.3, "CCSD(T)": 3.4}, "spread_across_methods_in_powers_of_ten": 2.5, "in_ωB97M-V": {"set_by": "the saddle", "ΔH_kJ_per_mol": -21, "log10_of_the_prefactor_of_exp(−ΔH/RT)_per_s": 1.6}}, "300 °C": {"log10_of_the_rate_per_s": {"ωB97M-V": 3.6, "PBE0-D3(BJ)": 4.1, "r²SCAN-D4": 5.2, "ωB97M(2)": 3.1, "CCSD(T)": 3.2}, "spread_across_methods_in_powers_of_ten": 2.1, "in_ωB97M-V": {"set_by": "the saddle", "ΔH_kJ_per_mol": -20, "log10_of_the_prefactor_of_exp(−ΔH/RT)_per_s": 1.8}}, "400 °C": {"log10_of_the_rate_per_s": {"ωB97M-V": 3.4, "PBE0-D3(BJ)": 3.9, "r²SCAN-D4": 4.8, "ωB97M(2)": 3.0, "CCSD(T)": 3.1}, "spread_across_methods_in_powers_of_ten": 1.8, "in_ωB97M-V": {"set_by": "the saddle", "ΔH_kJ_per_mol": -19, "log10_of_the_prefactor_of_exp(−ΔH/RT)_per_s": 1.9}}}, "species": [{"species": "Al(tBu)3", "name": "tris(tert-butyl)aluminium", "formula": "C12H27Al", "spin": "singlet", "starts_relaxed": {"by the learned potential": 32, "by DFT, until clearly higher": 2}, "in_PBE0-D3(BJ)": {"bonds_to_the_centre": [{"ligand": "tBu", "count": 3, "distances_Å": {"Al–C": 2.003}, "bond_order": 0.77, "relaxed_force_constant_N_per_m": 188, "ligand's_intrinsic_charge_e": -0.34}], "angles_degrees": {"C–Al–C": [120]}, "centre's_charge_e": {"intrinsic": 1.02, "Bader": 2.24}, "dipole_moment_D": 0.14, "highest_filled_level_eV": -6.4, "orbital_gap_eV": 5.63, "zero_point_energy_kJ_per_mol": 951.7, "entropy_at_298_K_J_per_mol_K": 565, "strongest_harmonic_infrared_bands_[cm⁻¹,km/mol]": [[591, 105], [831, 88], [2991, 559], [3060, 86], [3073, 198]], "atoms_Å": "Al 0.000 0.000 0.000; C -2.726 0.509 0.965; C -1.268 0.715 1.375; C -1.090 0.148 2.780; C -0.977 2.220 1.425; H -2.995 -0.551 0.927; H -3.394 0.982 1.699; H -2.955 0.945 -0.008; H -0.075 0.276 3.162; H -1.764 0.663 3.479; H -1.331 -0.916 2.828; H -1.657 2.716 2.132; H -1.115 2.709 0.456; H 0.042 2.435 1.764; C 0.957 1.593 -2.113; C -0.177 0.580 -1.908; C -1.494 1.264 -2.260; C 0.022 -0.585 -2.878; H 1.943 1.166 -1.910; H 0.970 1.945 -3.154; H 0.841 2.479 -1.480; H -2.345 0.583 -2.186; H -1.705 2.129 -1.626; H -1.462 1.627 -3.298; H 0.001 -0.220 -3.915; H 0.976 -1.092 -2.735; H -0.771 -1.333 -2.788; C 1.297 -2.143 1.535; C 1.637 -0.995 0.585; C 2.470 0.045 1.347; C 2.495 -1.556 -0.544; H 0.715 -2.926 1.039; H 0.735 -1.814 2.409; H 2.220 -2.616 1.901; H 2.789 0.872 0.704; H 3.383 -0.418 1.746; H 1.933 0.474 2.197; H 3.412 -2.001 -0.132; H 2.804 -0.792 -1.260; H 1.979 -2.343 -1.099"}}, {"species": "H2O", "name": "water", "formula": "H2O", "smiles": "O", "spin": "singlet"}, {"species": "Al(tBu)2(OH)", "name": "bis(tert-butyl)(hydroxo)aluminium", "formula": "C8H19AlO", "spin": "singlet", "starts_relaxed": {"by the learned potential": 32, "by DFT, until clearly higher": 2}, "in_PBE0-D3(BJ)": {"bonds_to_the_centre": [{"ligand": "tBu", "count": 2, "distances_Å": {"Al–C": 1.985}, "bond_order": 0.74, "relaxed_force_constant_N_per_m": 202, "ligand's_intrinsic_charge_e": -0.36}, {"ligand": "OH", "count": 1, "distances_Å": {"Al–O": 1.708}, "bond_order": 0.85, "relaxed_force_constant_N_per_m": 377, "ligand's_intrinsic_charge_e": -0.49}], "angles_degrees": {"C–Al–C": [126], "C–Al–O": [114, 120]}, "centre's_charge_e": {"intrinsic": 1.19, "Bader": 2.33}, "dipole_moment_D": 1.23, "highest_filled_level_eV": -6.44, "orbital_gap_eV": 5.95, "zero_point_energy_kJ_per_mol": 669.7, "entropy_at_298_K_J_per_mol_K": 502, "strongest_harmonic_infrared_bands_[cm⁻¹,km/mol]": [[398, 81], [654, 218], [2994, 328], [3065, 134], [3097, 95]], "atoms_Å": "Al 0.000 0.000 0.000; C 2.774 -0.847 0.086; C 1.740 -0.127 0.947; C 1.559 -0.894 2.258; C 2.245 1.281 1.267; H 2.958 -0.327 -0.859; H 2.470 -1.870 -0.152; H 3.736 -0.911 0.612; H 1.226 -1.924 2.093; H 0.838 -0.414 2.924; H 2.513 -0.951 2.801; H 1.545 1.841 1.892; H 2.429 1.871 0.364; H 3.196 1.230 1.815; C -1.658 1.113 2.141; C -1.584 1.007 0.621; C -2.864 0.363 0.092; C -1.460 2.416 0.031; H -0.770 1.585 2.569; H -2.522 1.723 2.438; H -1.775 0.136 2.619; H -3.736 0.978 0.356; H -2.849 0.255 -0.995; H -3.029 -0.631 0.517; H -0.567 2.940 0.387; H -1.430 2.405 -1.062; H -2.326 3.027 0.323; O -0.191 -0.728 -1.533; H 0.511 -1.193 -1.980"}}, {"species": "isobutane", "name": "isobutane", "formula": "C4H10", "smiles": "CC(C)C", "spin": "singlet"}], "run_times": ["search over shapes, conformers and spins, with the learned potential OrbMol-v2, 4 runs (3 to 40 atoms): 13 to 364 s each on 4 vCPUs (AMD EPYC).", "PBE0-D3(BJ) relaxations and vibrations, in the DFT code, 2 runs (29 to 40 atoms): 167 to 341 s each on 16 vCPUs (AMD EPYC).", "single points in four functionals, with PBE0's charges and bond orders, in the DFT code, 3 runs (29 to 43 atoms): 112 to 273 s each on 16 vCPUs (AMD EPYC).", "PBE0-D3(BJ) relaxations and vibrations, in the DFT code, 2 runs (3 to 14 atoms): 7 to 44 s each on 4 vCPUs (AMD EPYC).", "single points in four functionals, with PBE0's charges and bond orders, in the DFT code, 2 runs (3 to 14 atoms): 13 to 52 s each on 4 vCPUs (AMD EPYC).", "CCSD(T) in a triple-zeta basis, and MP2 in a quadruple-zeta one, in the DFT code, 3 runs (29 to 43 atoms): 27 to 106 s each on one H200.", "CCSD(T) in a triple-zeta basis, and MP2 in a quadruple-zeta one, in the DFT code (3 atoms): 3 s on 4 vCPUs (AMD EPYC).", "CCSD(T) in a triple-zeta basis, and MP2 in a quadruple-zeta one, in the DFT code (14 atoms): 26 s on 16 vCPUs (AMD EPYC).", "search for the saddle point, with the learned potential OrbMol-v2 (43 atoms): 1,559 s on 4 vCPUs (AMD EPYC).", "PBE0-D3(BJ) saddle search and vibrations, in the DFT code (43 atoms): 292 s on 16 vCPUs (AMD EPYC)."]}